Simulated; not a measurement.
{"formula": "CuAu2Zn6", "space_group": "Immm", "property": "Bader charges", "method": {"name": "r²SCAN, with Bader's analysis of the density", "program": "our DFT code", "known_error": "In our tests on over 100 crystals, our DFT code's and VASP's mean charges of an element differed by 0.01 e in the median, and by about 0.3 e at most, in perchlorates, where our DFT code's match a calculation with all the electrons."}, "notes": ["Sites are numbered by element in the order of the structure's list, and are given only where an element's atoms differ by 0.05 e or more.", "A Bader charge is not an oxidation state: in a salt it's usually smaller, and in an alloy it also counts how the atoms share the space.", "Our own script averages the atoms' charges, and gives any maximum of the density on a bond between two like atoms of a non-metal or metalloid to those atoms.", "Electrons between the atoms, as in an electride, count as an atom's unless the density has a maximum there.", "The values leave out spin–orbit coupling."], "values": {"mean_charges_e": {"Cu": -0.28, "Au": -0.8, "Zn": 0.31}, "charges_of_unlike_sites_e": {"Zn1": 0.28, "Zn2": 0.33}, "mean_basin_volumes_Å3": {"Cu": 14.7, "Au": 21.8, "Zn": 13.9}}, "structure": {"cell": {"a": 3.068, "b": 7.087, "c": 13.05}, "sites": [["Cu", "2a", 0, 0, 0], ["Au", "4i", 0, 0, 0.3344], ["Zn", "4h", 0, 0.2123, 0.5], ["Zn", "8l", 0, 0.189, 0.1619]], "relaxed_in": "r²SCAN", "starting_structure": "a calculated one from the Alexandria database"}, "ground_state": {"method": "r²SCAN", "program": "our DFT code", "energy_above_hull_meV_per_atom": 66, "magnetic_order": "none"}, "notes_on_the_results": {"notes": ["The remaining notes are on the crystal's structure and ground state.", "The crystal's relaxation began in space group C2/m with 9 atoms in the primitive cell, and ended within 0.03 Å of the higher symmetry of space group Immm."]}, "run_times": {"this_property": ["Our DFT code, r²SCAN single point with Bader charges (9 atoms, 640 k-points): 14 s on 16 vCPUs (AMD EPYC)."]}}